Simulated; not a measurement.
{"formula": "Cm3Os2O10", "space_group": "P-1", "property": "Mössbauer parameters", "of": {"nucleus": "189Os"}, "method": {"name": "r²SCAN", "program": "dft", "known_error": "These runs use the DFT code's usual PAW data, as the ground state did."}, "notes": ["The parameters are for atoms at rest. Velocities are for the γ ray of 36.2 keV. The coupling is eQVzz, for the ground level's tabulated quadrupole moment Q of +860 mb (Stone, IAEA, INDC(NDS)-0833, 2021).", "The hyperfine field rests on the calculated magnetic order, leaves out its orbital and dipolar parts, which can be as large, and isn't given as a value. It has hardly been tested at this nucleus, and may be several times off.", "The isomer shift is against a source of ¹⁸⁹Ir, from the density at the nucleus by a straight line that is fitted to the measured shifts of 5 sites. So few sites, none of them in an alloy, make the known error itself unsure, and three of them are complex ions, which we calculated in salts of our own choice. We haven't compared this nucleus's calculated couplings with measured ones.", "Spin–orbit coupling is left out, which can move the gradients at and beside Cm and Os. In our tests it moved some heavy elements' by next to nothing, and Bi's in Bi₂Se₃ by over half.", "The gradients are those of the magnetic state, whose order, uneven filling of the orbitals or slight distortion can give a site a gradient or an asymmetry that the structure's symmetry forbids.", "The gradient at Os depends on how its open d shell is filled, which spin–orbit coupling, left out here, can change. In our tests on four salts of Fe with nearly degenerate d orbitals, the splittings were mostly 1.6 to 3 times too large.", "Where the asymmetry is near 1, the signs and Vzz's axis say little.", "The remaining notes are on the crystal's structure and ground state.", "Nearly all the compounds of Cm from which the hull is built are copies of like elements' compounds, so a missing competing phase is likelier than usual.", "Without a U, r²SCAN can turn an insulating oxide or halide with moments into a metal.", "r²SCAN can choose the wrong magnetic order in a metal."], "values": {"sites": {"Os": {"isomer_shift_mm_per_s": -0.8, "quadrupole_coupling_mm_per_s": 11.47, "Vzz_1e21_V_per_m2": 16.1, "asymmetry": 1.0, "contact_hyperfine_field_T": null}}}, "structure": {"cell": {"a": 5.436, "b": 5.445, "c": 7.077, "alpha": 72.06, "beta": 71.62, "gamma": 89.27}, "sites": [["Cm", "1a", 0, 0, 0], ["Cm", "2i", 0.2557, 0.7469, 0.518], ["Os", "2i", 0.3666, 0.3696, 0.1717], ["O", "2i", 0.0818, 0.5708, 0.1871], ["O", "2i", 0.1122, 0.0686, 0.2817], ["O", "2i", 0.31, 0.3462, 0.4639], ["O", "2i", 0.3771, 0.8664, 0.7763], ["O", "2i", 0.3897, 0.3213, 0.9021]], "relaxed_in": "r²SCAN", "starting_structure": "a guess, made by putting other elements into another crystal's structure, with its cell estimated from like compounds, by learned potentials and a fit to DFT's volumes"}, "ground_state": {"method": "r²SCAN", "program": "dft", "energy_above_hull_meV_per_atom": 0, "magnetic_order": "antiferromagnetic"}, "notes_on_the_results": {"notes": ["At Os the asymmetry is so near 1 that the quadrupole coupling and Vzz have no sign.", "At Os the calculation gives a contact hyperfine field of size 21.3 T.", "By Löwdin's projections in the DFT code, Os's d orbitals hold 5.75 electrons, and dxy + dx²−y² − (dxz + dyz)/2 − dz² is +0.02, with z along the axis of Vzz. These counts move charge from anions to cations, so they compare only between sites with like neighbours, and to about 0.03 electron. A positive imbalance makes Vzz more positive, but uneven p orbitals, which aren't counted, often outweigh it.", "The remaining notes are on the crystal's structure and ground state.", "The crystal's relaxation began in space group C2/m with 15 atoms in the primitive cell, and didn't keep that symmetry.", "Spin–orbit coupling takes the ground state's density of states at the Fermi level from 0.06 to 0.11 per eV per atom."]}, "run_times": {"this_property": ["r²SCAN single point with electric field gradients (30 atoms, 280 k-points, spin-polarised): 4.4 min on 16 vCPUs (Intel Xeon).", "r²SCAN single point with electric field gradients on a coarser k-mesh as a check (30 atoms, 160 k-points, spin-polarised): 2.9 min on 16 vCPUs (Intel Xeon).", "r²SCAN single point (30 atoms, 288 k-points, spin-polarised): 5.5 min on 16 vCPUs (Intel Xeon).", "Together these used 3.4 vCPU-hours."]}}